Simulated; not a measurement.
{"formula": "Ra2NpPuO6", "space_group": "Fm-3m", "property": "relaxed structure and formation energy", "method": {"name": "r²SCAN", "program": "dft", "known_error": "On compounds of Pa to Cm in our tests, with or without rVV10, it missed over 50 measured formation enthalpies by 0.07 to 0.08 eV per atom and 147 volumes by 2.2% on average."}, "notes": ["DFT took every step of the relaxation. No distortion of lower symmetry was looked for, except any that an order of spins or orbitals brings, so the crystal may be unstable against one.", "The values with spin–orbit coupling rest on a further run, with no atom moved and the spins started along c. All the others leave it out. With Pa to Cm we haven't tested the coupling's effect on the formation energy against measurement, and it can differ much between functionals and between programs.", "The hull is built from a list of measured and predicted phases of these elements, in the same method. Most of those were relaxed by a learned potential and then loosely by DFT, which in a few left the potential's cell as it was.", "In our tests the cohesive energies of Th to Cm missed by up to 1 eV per atom.", "The density takes Pu's mass number as 244.", "The formation energy is relative to bcc Ra, α-Np, distorted δ-Pu (not its usual form, antiferromagnetic in r²SCAN, unlike the real metal) and O₂ molecules.", "Our list of phases has no other structure of this formula, so none was compared.", "Nearly all the compounds of Ra from which the hull is built are copies of like elements' compounds, so a missing competing phase is likelier than usual.", "A partly filled 5f shell has several states in r²SCAN, and a calculation can end in one that is up to 0.1 eV per atom above the lowest, with another gap and another ranking of the magnetic orders.", "The moments on neptunium and plutonium are the spins alone, without the orbital moment, which opposes the spin and is usually as large or larger. The real moments on neptunium and plutonium, and their order, may be quite different, or they may vanish.", "r²SCAN can choose the wrong magnetic order, or give one to a crystal that really has none."], "caution": "Some of these results are doubtful; see the notes after them.", "values": {"formation_energy_eV_per_atom": -3.316, "energy_above_hull_meV_per_atom": 11, "cohesive_energy_eV_per_atom": 6.07, "band_gap_eV": 0.69, "gap_is_direct": true, "least_direct_gap_eV": 0.69, "density_g_per_cm3": 9.67, "volume_Å3_per_atom": 17.67, "magnetic_order": "antiferromagnetic", "kind_of_order_is_decided_in_this_method": false, "net_moment_μB_per_formula_unit": 0.0, "formation_energy_with_spin_orbit_eV_per_atom": -3.33, "band_gap_with_spin_orbit_eV": 0.63, "dimensions_of_bonding": 3, "is_polar": false, "nearest_neighbours_Å": {"Pu–O": 2.22, "Np–O": 2.23, "Ra–O": 3.15}, "neighbours": {"Ra": "12 O at 3.15 Å [RaO₁₂ cuboctahedron]", "Np": "6 O at 2.23 Å [NpO₆ octahedron]", "Pu": "6 O at 2.22 Å [PuO₆ octahedron]", "O": "1 Pu at 2.22 Å, 1 Np at 2.23 Å and 4 Ra at 3.15 Å"}, "shortest_distances_of_other_pairs_Å": {"Ra–Np": 3.86, "Ra–Pu": 3.86}, "lowest_mixture_of_other_formulas": [{"formula": "RaNpO3", "space_group": "Pnma", "share_of_atoms": 0.5, "formation_energy_eV_per_atom": -3.373, "structure_is_by_analogy": true}, {"formula": "RaPuO3", "space_group": "R-3c", "share_of_atoms": 0.5, "formation_energy_eV_per_atom": -3.28, "structure_is_by_analogy": true}], "energy_above_that_mixture_meV_per_atom": 11}, "structure": {"cell": {"a": 8.907}, "sites": [["Ra", "8c", 0.25, 0.25, 0.25], ["Np", "4a", 0, 0, 0], ["Pu", "4b", 0.5, 0.5, 0.5], ["O", "24e", 0.2503, 0, 0]], "relaxed_in": "r²SCAN", "before_relaxation": {"source": "a guess, made by putting other elements into another crystal's structure, with its cell estimated from like compounds, by learned potentials and a fit to DFT's volumes", "left_out_as_compressed": true, "compared_with": "the relaxed cell, which is over 3% larger"}}, "notes_on_the_results": {"notes": ["Through its 12 O, Ra shares faces with 6 Ra, 4 Np and 4 Pu, and corners with 12 Ra. Through its 6 O, Np shares faces with 8 Ra, and corners with 6 Pu. Through its 6 O, Pu shares faces with 8 Ra, and corners with 6 Np.", "The relaxed crystal is itself among the listed phases, one built by analogy with a form of Ba₂PaPuO₆.", "Radium, neptunium and plutonium have no stable isotopes, so this crystal is radioactive.", "The magnetic order is undecided, since the lowest states are too close to rank with confidence.", "The gap depends on the order: in r²SCAN and on the same k-points, another state, with a net moment of 7.0 μB per formula unit, has a gap that is 0.16 eV narrower.", "In its magnetic order, a distortion strains the crystal by up to 0.3% and shifts atoms by up to 0.05 Å, which is averaged out in the structure that is given.", "Its gap is called direct or indirect in the zone of the magnetic cell, which is twice as large as the crystal's primitive cell and folds its bands. r²SCAN puts the filled 5f levels of neptunium and plutonium too high and the empty ones too low, so the real gap may be much wider than r²SCAN's, as it was by 1.5 to 2 eV in our tests of three dioxides.", "Spin–orbit coupling changes the gap by at most a third, and on average narrows the direct gaps by under a third of the least one, so the bands are taken not to be inverted by it.", "A run with spin–orbit coupling can settle in several states, so it was started both afresh and from the saved density of a run without the coupling. The start from the density gives the values with the coupling, since it ended 65 meV per Np or Pu atom below the fresh start, which had a gap of 0.56 eV. These starts can't rule out a still lower state. Each run that read the density was on the DFT code, and its time includes a repeat of the run that saved it."]}, "run_times": {"relaxation_and_ground_state": ["r²SCAN single point, 21 runs (spin-polarised): from 15 s (10 atoms, 5×5×5 k-mesh, light settings) to 2.9 min (20 atoms, 64 k-points, light settings) on 4 vCPUs (Intel Xeon), summing to 18 min.", "r²SCAN single point, 3 runs (spin-polarised): from 36 s (20 atoms, 108 k-points) to 95 s (40 atoms, 32 k-points, light settings) on 16 vCPUs (Intel Xeon), summing to 3.5 min.", "r²SCAN relaxation (10 atoms, 5×5×5 k-mesh, spin-polarised, 6 steps): 93 s on 4 vCPUs (Intel Xeon).", "r²SCAN relaxation, 6 runs (spin-polarised): from 15 s (10 atoms, 6×6×6 k-mesh, 2 steps) to 3.5 min (20 atoms, 108 k-points, 6 steps) on 16 vCPUs (Intel Xeon), summing to 10 min.", "r²SCAN single point with band energies, 2 runs (20 atoms, 108 k-points, spin-polarised): 22 s (bands at 7 k-points) and 37 s (bands at 48 k-points) on 16 vCPUs (AMD EPYC).", "r²SCAN single point with band energies (20 atoms, 32 k-points, bands at 6 k-points, spin-polarised): 2.2 min on 4 vCPUs (Intel Xeon).", "r²SCAN+SOC single point with band energies, 2 runs (20 atoms, 32 k-points): 13 min (bands at 6 k-points) and 32 min (with a search for the band edges over many further k-points) on 16 vCPUs (Intel Xeon).", "r²SCAN+SOC single point with band energies, 2 runs (20 atoms, 32 k-points): 37 min (bands at 6 k-points) and 2.4 h (with a search for the band edges over many further k-points) on 4 vCPUs (Intel Xeon).", "Together these used 29 vCPU-hours."]}}